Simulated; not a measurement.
{"formula": "CaAg4ZnIn2", "space_group": "R-3m", "property": "orbital make-up of the electronic states", "method": {"name": "r²SCAN, with Löwdin's projections of the states", "program": "our DFT code", "known_error": "In our tests on 61 crystals, our DFT code and VASP agreed within 0.05 eV on a centre and 1 point on a share nine times in ten, but another choice of orbitals often changes a share by 10 to 60% of itself, and typically moves a centre by 0.1 eV, or by 0.3 for an early metal's d and 0.7 for a metal's p."}, "notes": ["Our DFT code projects the states on free atoms' orbitals, made orthogonal by Löwdin's method, and our own script averages over energy, so counts and shares are approximate.", "A shell's centre is the mean energy of the middle 80% of its filled states, over all its element's atoms, and its marks are the means around their 10% and 90% points. Its count includes its share of the bonds, so a formally empty shell has one too.", "In our tests against measurement (in arXiv:1505.05245 and arXiv:2007.11150), r²SCAN put the d states of Zn and Cd 1.6 to 3.2 eV too high.", "Energies are from the Fermi level, and states are counted down to −12 eV, or −17 for Zn 3d, In 5s and In 5p. A shell may have gaps between its marks, so its centre is a mean and needn't be a level. Weight in a distant band can pull a mark far out, and the centre too.", "Densities of states are of both spins, and are converged to about 5%, except beside narrow peaks and in dips. Those at the Fermi level are averaged over about 0.1 eV, so beside a steep edge they take in its tail.", "The rest of the states lies in shells that aren't named, such as most elements' outer s, or in no orbital, as between the atoms. Most metals' empty p shells aren't projected on, so their neighbours' counts and shares take in part of that weight.", "The empty d shell of Ca is projected on for the shares, and not for the counts.", "The d shell of Ca is wide enough to take in part of the neighbours' states, so its weight at the Fermi level can be too high.", "These states are calculated without spin–orbit coupling, which would split In 5p."], "structure": {"cell": {"a": 4.695, "c": 25.726}, "sites": [["Ca", "3a", 0, 0, 0], ["Ag", "6c", 0, 0, 0.1355], ["Ag", "6c", 0, 0, 0.3983], ["Zn", "3b", 0, 0, 0.5], ["In", "6c", 0, 0, 0.2505]], "relaxed_in": "r²SCAN", "starting_structure": "a calculated one from the Alexandria database"}, "values": {"filled_shells": {"Ag 4d": {"electrons_per_atom": 9.8, "centre_eV": -5.26, "lower_mark_eV": -6.1, "upper_mark_eV": -4.4}, "Zn 3d": {"electrons_per_atom": 10.0, "centre_eV": -7.84, "lower_mark_eV": -8.0, "upper_mark_eV": -7.1}, "In 5s": {"electrons_per_atom": 1.5, "centre_eV": -5.79, "lower_mark_eV": -8.1, "upper_mark_eV": -1.5}, "In 5p": {"electrons_per_atom": 2.9, "centre_eV": -2.67, "lower_mark_eV": -6.1, "upper_mark_eV": -0.5}}, "states_at_the_fermi_level_per_eV_per_atom": 0.34, "mean_states_per_eV_per_atom_in_ranges_from_the_fermi_level": {"−1.5 to 0 eV": 0.33, "−0.3 to 0 eV": 0.32, "0 to 0.3 eV": 0.35, "0 to 1.5 eV": 0.31}, "shares_at_the_fermi_level_percent": {"In 5p": 43, "Ca 3d": 18, "Ag 4d": 7, "In 5s": 5, "the rest": 27}, "states_at_the_fermi_level_per_eV_per_atom_of_its_element": {"Ca 3d": 0.47, "Ag 4d": 0.048, "Zn 3d": 0.005, "In 5s": 0.063, "In 5p": 0.58}}, "ground_state": {"method": "r²SCAN", "program": "our DFT code", "energy_above_hull_meV_per_atom": 94, "magnetic_order": "none"}, "notes_on_the_results": {"notes": ["Within 1.5 eV of the Fermi level the density of states, per eV and atom and averaged over about 0.1 eV, is highest (0.51) at the upper end of that range. Within 1.5 eV of the Fermi level it is lowest (0.22) at +1.25 eV."]}, "run_times": {"this_property": ["Our DFT code, r²SCAN single point with density of states, 2 runs (8 atoms, 9×9×9 k-mesh, 16×16×16 k-mesh for the density of states): 22 to 35 s each on 16 vCPUs (AMD EPYC).", "Of these, the runs added for the analysis of the shells (methods run: r²SCAN) used 5.9 vCPU-minutes.", "Of these, the runs added for the analysis of the Fermi level (methods run: r²SCAN) used 9.3 vCPU-minutes.", "A calculation may also rest on runs that weren't added for it."]}}